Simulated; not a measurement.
{"material": "amorphous Si₅₁N₃₈H₁₁ at 2.671 g/cm³", "family": "covalent amorphous films", "design": {"base": "Si", "second": "H", "second_percent": 11, "third": "N", "third_percent": 38, "fourth": null, "fourth_percent": 0, "packing": 99}, "nominal_atomic_percent": {"H": 11.0, "N": 38.0, "Si": 51.0}, "method": "One cell of this glass, which learned potentials quenched from the melt and DFT then relaxed. One cell's values scatter about the glass's. Springs hindered gas molecules from forming while it was hot, and where there is Si they also hinder any O from bonding to C or H. The density is an input. So fast a quench leaves far more dangling bonds than a real film has, and the composition may really crystallise or unmix. VASP then calculated the cells in r²SCAN+rVV10 at one k-point, without spin. A cell counts as relaxed if no force is over 0.15 eV/Å. A learned potential proposes how the ions follow a strain or a field, and directions in which it slides are pinned. That can leave one cell's modulus a fifth too high. The moduli are Voigt's averages, an upper bound. Neighbours are counted within 0.4 Å of the sum of their covalent radii but not across four-membered rings, and their means are over the atoms other than hydrogen. The mean bond length averages each kind of bond's median, and leaves out bonds to hydrogen. The formation energy is from the elements' crystals and molecules, whose runs had their own cutoff and k-meshes, with no correction. The electrons' responses are plain r²SCAN's. The spectrum is of independent electrons on a finer mesh, with the empty bands raised by HSE06's shift. The index is at 633 nm, from ε∞ in a finite field, with that spectrum's dispersion. A defect's absorption can pull a cell's index below √ε∞.", "check_against_measurements": {"summary": "Against measurements on deposited films, at their measured densities, this method's mean error, and its root-mean-square error in a change, were: Young's modulus 15% high and 31% (9 cases, and 4 with no value); index 31% high and 76% (10 cases, and 7 with no value); dielectric constant κ 4% low and 23% (13 cases, and 1 with no value). Over amorphous materials of all sorts, they were 1% high and 2% for 50 bond lengths, and 1% high and 13% for 53 coordination numbers. The index did no better than predicting no change. No formation energy or thermal conductivity was compared.", "properties": {"Young's modulus": {"bar": "missed, with an error in a change of 31%, against a bar of 22% and 143% for predicting no change", "least_change_taken_as_resolved": "37%"}, "dielectric constant κ": {"bar": "missed, with an error in a change of 23%, against a bar of 15% and 40% for predicting no change", "least_change_taken_as_resolved": "27%"}, "mean bond length": {"bar": "missed, with an error in a change of 2.7% among films, against a bar of 2% and 22% for predicting no change", "least_change_taken_as_resolved": "4%"}, "mean coordination number": {"bar": "missed, with an error in a change of 13% (15% among films), against a bar of 10% and 69% for predicting no change", "least_change_taken_as_resolved": "17%"}}, "failed": {"refractive index": "an error in a change of 76%, against a bar of 3.5% and 18% for predicting no change"}}, "atoms_in_the_cell": {"H": 12, "N": 42, "Si": 56}, "density_g_per_cm3": 2.671, "youngs_modulus_gpa": 196.759, "mean_coordination": 3.592, "mean_bond_length_angstrom": 1.916, "formation_energy_ev_per_atom": -0.616, "pressure_gpa": -3.48, "bulk_modulus_gpa": 117.78, "shear_modulus_gpa": 80.535, "hse06_gap_between_levels_at_gamma_ev": 0.844, "failures": ["It gave no response to a field. Its ε∞ was very uneven or far too large, as a level in the gap can make it, and is left out."], "structure_from_the_learned_potential": {"cubic_cell_side_angstrom": 11.055, "positions_angstrom": {"H": [[10.446, 9.623, 5.421], [9.136, 0.602, 6.518], [9.835, 0.065, 1.778], [9.221, 1.889, 8.819], [0.163, 1.305, 9.156], [3.756, 3.542, 7.233], [4.38, 5.828, 4.554], [8.848, 5.995, 9.329], [0.198, 0.571, 5.795], [1.881, 9.69, 5.158], [9.306, 9.819, 8.199], [3.45, 5.173, 8.342]], "N": [[6.02, 4.935, 6.373], [2.394, 7.252, 5.018], [10.469, 7.468, 7.77], [7.347, 2.187, 10.629], [6.429, 7.074, 4.329], [6.84, 0.385, 5.18], [2.443, 1.157, 10.507], [1.229, 5.476, 7.016], [9.247, 6.988, 2.554], [7.628, 3.883, 8.57], [2.447, 1.634, 5.598], [4.786, 7.643, 6.525], [9.109, 4.62, 4.191], [3.151, 9.503, 10.002], [5.093, 2.57, 5.461], [7.631, 7.749, 6.774], [4.128, 10.523, 1.284], [6.1, 9.355, 8.621], [2.152, 8.149, 7.714], [5.047, 0.651, 9.841], [6.698, 11.032, 2.354], [5.125, 2.153, 1.256], [10.572, 4.045, 8.982], [4.62, 0.219, 6.829], [2.788, 9.797, 5.615], [8.183, 9.201, 3.948], [2.74, 4.32, 4.991], [2.012, 0.007, 8.019], [5.992, 6.374, 8.719], [9.214, 5.207, 6.902], [9.275, 0.356, 3.858], [9.402, 7.244, 5.122], [9.03, 2.61, 2.209], [6.989, 1.096, 7.916], [7.951, 2.843, 5.83], [0.43, 9.196, 9.633], [4.372, 0.684, 3.748], [10.867, 3.175, 6.316], [5.112, 3.47, 9.24], [6.597, 3.729, 3.48], [0.494, 5.674, 4.081], [1.972, 2.992, 8.412]], "Si": [[5.224, 3.611, 2.335], [8.786, 7.816, 10.672], [6.66, 8.879, 10.286], [5.078, 5.542, 1.12], [1.593, 6.405, 10.395], [0.626, 9.357, 2.418], [2.946, 3.822, 3.272], [2.774, 1.463, 3.74], [7.799, 2.222, 8.961], [2.917, 0.132, 6.585], [5.449, 6.881, 10.324], [1.689, 5.681, 5.342], [7.777, 7.865, 5.037], [6.11, 7.849, 7.675], [1.923, 9.486, 8.814], [10.215, 1.679, 3.208], [3.679, 10.974, 10.707], [9.072, 4.774, 8.549], [3.396, 3.929, 9.148], [1.628, 1.389, 9.012], [3.517, 3.115, 5.896], [8.901, 2.279, 0.461], [6.126, 4.674, 8.216], [5.216, 0.866, 5.281], [5.616, 2.2, 10.551], [1.457, 5.575, 2.584], [9.948, 9.805, 4.041], [9.441, 0.047, 0.342], [5.36, 6.326, 5.487], [8.042, 8.242, 2.286], [0.663, 3.925, 7.679], [3.128, 8.202, 6.258], [3.38, 7.938, 10.812], [9.901, 6.149, 3.941], [9.317, 3.919, 5.768], [8.874, 5.902, 1.199], [10.743, 9.204, 0.186], [1.045, 6.843, 8.077], [2.294, 7.755, 3.236], [5.902, 7.338, 2.607], [10.012, 8.693, 8.855], [8.218, 4.026, 2.827], [0.443, 1.949, 5.289], [2.897, 4.57, 0.237], [4.045, 8.751, 1.874], [0.041, 5.428, 0.755], [6.448, 3.594, 5.263], [5.655, 0.026, 8.295], [7.483, 10.118, 1.009], [7.815, 1.203, 6.38], [1.113, 0.692, 2.322], [10.783, 3.446, 10.65], [7.632, 10.91, 3.776], [5.092, 0.595, 2.161], [9.221, 6.887, 6.764], [1.677, 2.304, 0.558]]}}, "structure_relaxed_by_dft": {"cubic_cell_side_angstrom": 11.055, "positions_angstrom": {"H": [[10.455, 9.569, 5.428], [9.172, 0.602, 6.538], [9.846, 0.044, 1.835], [9.247, 1.891, 8.812], [0.176, 1.327, 9.277], [3.674, 3.669, 7.15], [4.328, 5.744, 4.599], [8.855, 6.053, 9.267], [0.173, 0.526, 5.835], [1.919, 9.751, 5.081], [9.281, 9.842, 8.208], [3.506, 5.166, 8.331]], "N": [[6.022, 4.922, 6.396], [2.408, 7.249, 4.981], [10.47, 7.496, 7.712], [7.378, 2.177, 10.646], [6.37, 7.056, 4.323], [6.854, 0.364, 5.2], [2.506, 1.247, 10.58], [1.245, 5.486, 6.974], [9.172, 6.948, 2.545], [7.638, 3.903, 8.597], [2.406, 1.623, 5.6], [4.763, 7.635, 6.526], [9.127, 4.607, 4.178], [3.132, 9.554, 10.009], [5.082, 2.553, 5.474], [7.606, 7.727, 6.757], [4.154, 10.513, 1.29], [6.094, 9.368, 8.612], [2.137, 8.201, 7.685], [5.071, 0.659, 9.855], [6.729, 11.046, 2.351], [5.148, 2.13, 1.267], [10.592, 4.055, 8.988], [4.608, 0.232, 6.852], [2.785, 9.828, 5.618], [8.147, 9.164, 3.928], [2.664, 4.271, 4.887], [2.008, 0.06, 8.06], [5.986, 6.383, 8.723], [9.238, 5.19, 6.887], [9.282, 0.301, 3.873], [9.36, 7.212, 5.098], [9.067, 2.588, 2.233], [7.001, 1.106, 7.92], [7.956, 2.834, 5.822], [0.415, 9.192, 9.632], [4.401, 0.616, 3.773], [10.89, 3.176, 6.32], [5.114, 3.496, 9.297], [6.577, 3.726, 3.482], [0.502, 5.701, 4.008], [1.993, 3.031, 8.461]], "Si": [[5.186, 3.595, 2.329], [8.788, 7.855, 10.667], [6.68, 8.901, 10.275], [5.1, 5.552, 1.096], [1.58, 6.47, 10.306], [0.619, 9.305, 2.462], [2.839, 3.676, 3.158], [2.796, 1.377, 3.753], [7.819, 2.232, 8.969], [2.898, 0.151, 6.612], [5.439, 6.922, 10.316], [1.682, 5.662, 5.277], [7.74, 7.827, 5.015], [6.096, 7.849, 7.669], [1.906, 9.523, 8.814], [10.233, 1.618, 3.241], [3.693, 11.016, 10.724], [9.095, 4.789, 8.542], [3.392, 3.98, 9.225], [1.645, 1.438, 9.097], [3.487, 3.134, 5.837], [8.952, 2.265, 0.475], [6.12, 4.675, 8.242], [5.226, 0.847, 5.299], [5.634, 2.203, 10.581], [1.492, 5.54, 2.474], [9.937, 9.736, 4.049], [9.503, 0.029, 0.396], [5.325, 6.297, 5.498], [8.011, 8.217, 2.256], [0.685, 3.945, 7.682], [3.111, 8.22, 6.227], [3.369, 7.975, 10.777], [9.909, 6.148, 3.906], [9.337, 3.902, 5.751], [8.838, 5.874, 1.16], [10.769, 9.165, 0.218], [1.045, 6.871, 8.022], [2.29, 7.719, 3.204], [5.864, 7.333, 2.603], [9.994, 8.692, 8.832], [8.218, 4.004, 2.837], [0.435, 1.902, 5.338], [2.852, 4.752, 0.29], [4.029, 8.764, 1.884], [0.023, 5.502, 0.684], [6.437, 3.582, 5.272], [5.657, 0.046, 8.305], [7.5, 10.133, 1.003], [7.839, 1.193, 6.383], [1.108, 0.596, 2.336], [10.852, 3.471, 10.681], [7.638, 10.885, 3.787], [5.115, 0.578, 2.178], [9.211, 6.874, 6.741], [1.788, 2.386, 0.729]]}}, "run_times": ["melt and quenches on learned NEPs in LAMMPS, and an anneal on PET-MAD-S 1.6, 6 runs (106 to 110 atoms): 4,641 to 6,155 s each on 4 vCPUs (AMD EPYC).", "r²SCAN+rVV10 relaxation in VASP, 6 runs (106 to 110 atoms): 392 to 1,032 s each on 16 vCPUs (AMD EPYC, Intel Xeon).", "r²SCAN response to a field in VASP, 4 runs (106 to 110 atoms): 747 to 1,849 s each on 16 vCPUs (AMD EPYC, Intel Xeon).", "r²SCAN+rVV10 force constants in VASP, 4 runs (106 to 110 atoms): 442 to 958 s each on 16 vCPUs (AMD EPYC).", "r²SCAN+rVV10 elastic constants in VASP, 6 runs (106 to 110 atoms): 656 to 1,627 s each on 16 vCPUs (AMD EPYC, Intel Xeon).", "HSE06 levels in VASP, 4 runs (106 to 110 atoms): 80 to 172 s each on 16 vCPUs (AMD EPYC, Intel Xeon).", "r²SCAN optical spectrum in VASP, 4 runs (106 to 110 atoms): 252 to 627 s each on 16 vCPUs (AMD EPYC, Intel Xeon)."]}